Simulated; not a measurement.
{"title": "Ligand's removal by a hydrogen atom, on α-cristobalite SiO₂(101) with 4.9 single silanols per nm²: first TaCl₅ binds at O–H and loses Cl as HCl; and in this step an H atom takes the grafted group's Cl, as HCl", "sort": "ligand's removal by a hydrogen atom", "process": "Steps of this sort occur in a plasma's half-cycle of atomic layer deposition. These molecules and this surface are one of many combinations that were calculated for comparison, and need not be a working process.", "equation": "O–TaCl₄* + H → O–TaCl₃* + HCl", "notation": "A star marks what is bound to the surface. The atoms before a grafted atom count the surface's hydrogens that its ligands have taken, and it may be bonded to more.", "surface": "α-cristobalite SiO₂(101) with 4.9 single silanols per nm², carrying the product of O–H* + TaCl₅ → O–TaCl₄* + HCl. Its Ta atom is bonded to one O and one OH of the face's own", "molecules": ["TaCl₅, tantalum pentachloride", "H, hydrogen atom", "HCl, hydrogen chloride"], "series": [{"series": "on several surfaces: first TaCl₅ binds at X–H and loses Cl as HCl; and in this step an H atom takes the grafted group's Cl, as HCl", "what_changes": "the surface", "here": "α-cristobalite SiO₂(101) with 4.9 single silanols per nm²"}, {"series": "on α-cristobalite SiO₂(101) with 4.9 single silanols per nm²: first MCl₅ binds at O–H and loses Cl as HCl; and in this step an H atom takes the grafted group's Cl, as HCl", "what_changes": "the central atom M", "here": "Ta"}, {"series": "on α-cristobalite SiO₂(101) with 4.9 single silanols per nm²: first TaL₅ binds at O–H and loses L as HL; and in this step an H atom takes the grafted group's L, as HL", "what_changes": "the ligand L", "here": "Cl"}], "method": {"slab": "The slab was cut from the bulk crystal, with two sheets of tetrahedra. Its lowest layers are held at the bulk's places, and their cut bonds are capped with H. Its top was annealed with the learned potential PET-MAD-S 1.6, and r²SCAN+rVV10 then chose among several forms. The cell has r²SCAN+rVV10's own lattice constants. For this record DFT relaxed all but the 40 held atoms of the slab's 116 (TaSi₃₂H₁₅O₆₄Cl₄), in a periodic cell of 12.86 by 12.86 Å at 99° (1.63 nm²) that is 25 Å high. Any DFT that went into making the slab beforehand, as for its lattice constants, was done in our DFT code, another plane-wave PAW code.", "dft": "Plane-wave PAW DFT in VASP 6.6.1, with a cutoff of 500 eV, the Γ point alone, Gaussian smearing of 0.01 eV and a dipole correction. Each gas is one molecule in a box, at the same cutoff. The PAW datasets are VASP's Cl_h, H_GW, O_GW_new, Si and Ta_sv_GW, whose projectors are applied in real space on slabs. Structures were converged on r²SCAN+rVV10's own forces, to 0.03 eV/Å unless a doubt says otherwise, by our optimiser, in which a learned potential only chooses the next point. Each energy is then a single point from a fresh start, with its total moment held at a whole number. Where a closed shell on a slab had orbitals that polarise easily, or a narrow gap, a start with opposed moments was tried too, and a triplet if that won, if the gap was narrow or, in r²SCAN+rVV10, if one atom had filled and empty levels close together. A molecule with a small gap was tried at other total moments. Other methods began from r²SCAN+rVV10's moments, and on a slab kept an open shell's total. The lowest state is given, and that search can miss a lower one. The values in HSE06-D3(BJ), rev-vdW-DF2 and RPBE are such single points on r²SCAN+rVV10's structures, and not those methods' own minima or saddles. RPBE has no dispersion term, so can put a state that dispersion binds, as it does a large adsorbed molecule, far too high. Short launches in RPBE start each run, seed its spins, and print the charges of r²SCAN+rVV10's orbitals, which they then hold still. Their energies and forces, of which VASP can warn, aren't used.", "search": "The radical was set down by rule at the 2 most open sites, and the path was sought in DFT from there, with no wider search. Each saddle has a negative curvature in DFT, and was followed down on both sides. Another path, or another reaction altogether, may exist.", "zero_point_terms": "They are harmonic, from the vibrations of 9 atoms at and around the reacting bonds, with all the others held. Each is for r²SCAN+rVV10's own states, and needn't suit a method whose value is between others. DFT's are from central differences of 0.03 Å, which soften the turning of an X–H, so that a free H₂'s or HF's reads up to about 200i cm⁻¹. "}, "known_errors": ["This sort of step hasn't been checked against measurements. Where 17 of our saddles' energies from the gas were set against experiments, mostly for small molecules on silicon and metals, r²SCAN+rVV10 was off by 0.38 eV on average (70% of their mean size), and too low in 16. On the same structures the error was 0.30 eV (55%) in rev-vdW-DF2, 0.28 eV (51%) in RPBE. These checks, and any counts of repeated searches, are from calculations in our DFT code, another code. On our DFT code's structures for 81 cases, VASP's barriers and energies differed from that code's by a mean 0.016 eV in r²SCAN+rVV10 (1.4% of their mean size), by 0.009 eV or less in HSE06-D3(BJ) and RPBE (under 1%), and by 0.031 eV in rev-vdW-DF2 (3%). In the 38 quickest of 64 cases that were repeated whole, r²SCAN+rVV10's values differed by a median 0.013 eV (1%). But three of those searches ended with another path or site, and had values up to fourfold, or 1.5 eV, apart.", "In our DFT code, a finer k-mesh moved barriers and reaction energies by under 0.01 eV on average (under 1%), and by 0.17 eV at most.", "Energies are electronic ones, extrapolated to no smearing, with no zero-point, thermal or entropy terms and no spin–orbit coupling. They hold for this slab and coverage, and the slab's size wasn't varied for this case."], "reacting_bonds": {"site_and_mechanism": "at the ligand's Cl", "bonds_to_form": ["H117–Cl113"], "bonds_free_to_break_or_stay": ["Ta112–Cl113"]}, "outcome": "One saddle was found on the path.", "values": [{"quantity": "barrier", "definition": "The energy of the saddle less that of the path's start.", "eV": {"r²SCAN+rVV10": 0.06, "HSE06-D3(BJ)": 0.15, "rev-vdW-DF2": 0.02, "RPBE": 0.11}, "agreement": "The slab's 3 methods with dispersion span 0.13 eV.", "zero_point_term_to_add_eV": {"r²SCAN+rVV10": 0.01}}, {"quantity": "saddle's energy from the gas", "definition": "The energy of the saddle less that of the reactants apart. It's negative where the saddle lies below the gas's level.", "eV": {"r²SCAN+rVV10": 0.0, "HSE06-D3(BJ)": 0.12, "rev-vdW-DF2": -0.05, "RPBE": 0.15}, "agreement": "The slab's 3 methods with dispersion disagree on the sign, and span 0.17 eV.", "zero_point_term_to_add_eV": {"r²SCAN+rVV10": 0.03}}, {"quantity": "reverse barrier", "definition": "The energy of the saddle less that of the path's end.", "eV": {"r²SCAN+rVV10": 0.82, "HSE06-D3(BJ)": 1.09, "rev-vdW-DF2": 0.74, "RPBE": 0.77}, "agreement": "The slab's 3 methods with dispersion span 0.35 eV, or 43% of r²SCAN+rVV10's value.", "zero_point_term_to_add_eV": {"r²SCAN+rVV10": -0.16}}, {"quantity": "largest rise", "definition": "Each method's own largest rise from one state to a later one, between the reactants and the products, among the states that it calculated. In r²SCAN+rVV10 it's from the path's end to the products apart.", "eV": {"r²SCAN+rVV10": 0.09, "HSE06-D3(BJ)": 0.15, "rev-vdW-DF2": 0.06, "RPBE": 0.15}, "agreement": "The slab's 3 methods with dispersion span 0.09 eV.", "zero_point_term_to_add_eV": {"r²SCAN+rVV10": -0.05}}, {"quantity": "adsorption energy", "definition": "The energy of the path's start less that of the reactants apart. It's negative where the gas binds, before it reacts. That state is only where the aimed path led, and no other place was searched.", "eV": {"r²SCAN+rVV10": -0.06, "HSE06-D3(BJ)": -0.03, "rev-vdW-DF2": -0.07, "RPBE": 0.04}, "agreement": "The slab's 3 methods with dispersion agree on the sign, and span 0.04 eV. RPBE, without dispersion, has the opposite sign to r²SCAN+rVV10.", "zero_point_term_to_add_eV": {"r²SCAN+rVV10": 0.02}}, {"quantity": "reaction energy", "definition": "The energy of the products apart less that of the reactants apart. It's negative where the step releases energy. The surface after was relaxed from this path's end, and may not be in its lowest form.", "eV": {"r²SCAN+rVV10": -0.73, "HSE06-D3(BJ)": -0.99, "rev-vdW-DF2": -0.73, "RPBE": -1.15}, "agreement": "The slab's 3 methods with dispersion agree on the sign, and span 0.26 eV, or 36% of r²SCAN+rVV10's value. RPBE, without dispersion, has the same sign as r²SCAN+rVV10.", "zero_point_term_to_add_eV": {"r²SCAN+rVV10": 0.14}}, {"quantity": "reaction energy before anything leaves", "definition": "The energy of the path's end less that of the reactants apart.", "eV": {"r²SCAN+rVV10": -0.82, "HSE06-D3(BJ)": -0.97, "rev-vdW-DF2": -0.79, "RPBE": -0.62}, "agreement": "The slab's 3 methods with dispersion agree on the sign, and span 0.18 eV, or 22% of r²SCAN+rVV10's value. RPBE, without dispersion, has the same sign as r²SCAN+rVV10.", "zero_point_term_to_add_eV": {"r²SCAN+rVV10": 0.19}}, {"quantity": "desorption energy of what leaves", "definition": "The energy of the products apart less that of the path's end. It includes the surface's relaxation afterwards, and no barrier to it was searched for.", "eV": {"r²SCAN+rVV10": 0.09, "HSE06-D3(BJ)": -0.02, "rev-vdW-DF2": 0.06, "RPBE": -0.53}, "agreement": "The slab's 3 methods with dispersion lie on both sides of zero, and span 0.11 eV. RPBE, without dispersion, has the opposite sign to r²SCAN+rVV10.", "zero_point_term_to_add_eV": {"r²SCAN+rVV10": -0.05}}], "rate_constants": {"about": "log₁₀ of rates in s⁻¹ over one saddle at one site, by harmonic transition-state theory. Each takes its method's energies, and r²SCAN+rVV10's quantum vibrations of the atoms that the zero-point terms cover, with those under 50 cm⁻¹ raised to that. The spread is that of the methods with dispersion. It isn't the whole error, since tunnelling, other paths, anharmonic motion and the other atoms' entropy are left out. None is given where a barrier is too low for the theory, or from a molecule that the method binds by under 3kT. They haven't been checked against measurements, and aren't rates of growth or etching.", "tables": [{"of": "From the gas over the saddle. It's for a free site and an ideal gas at 1 Torr, and holds while adsorbed molecules mostly desorb again. None is given where they would mostly fill the site.", "rates": [{"celsius": 100, "log10_per_second": {"r²SCAN+rVV10": 5.2, "HSE06-D3(BJ)": 3.5, "rev-vdW-DF2": null, "RPBE": 3.2}}, {"celsius": 200, "log10_per_second": {"r²SCAN+rVV10": 5.3, "HSE06-D3(BJ)": 3.9, "rev-vdW-DF2": null, "RPBE": 3.7}}, {"celsius": 300, "log10_per_second": {"r²SCAN+rVV10": 5.3, "HSE06-D3(BJ)": 4.2, "rev-vdW-DF2": null, "RPBE": 4.0}}, {"celsius": 400, "log10_per_second": {"r²SCAN+rVV10": 5.4, "HSE06-D3(BJ)": 4.4, "rev-vdW-DF2": null, "RPBE": 4.2}}]}]}, "notes": ["A separate search over sites and conformers found no product of this equation alone that lies more than 0.05 eV below this path's.", "HSE06-D3(BJ)'s exact exchange is on VASP's coarser grid (PRECFOCK = Fast). "], "states": {"about": "All of these are r²SCAN+rVV10's, unless a key names another method. An atom's number is its place in the cell, and a bonded neighbour is any atom within about 1.3 times the sum of the covalent radii, which at a saddle can be a mere contact. Energies count from the surface before the step, with any arriving gas far away. An imaginary wavenumber is from DFT's curvature along a direction that the optimiser's model gave, so its size is roughly a lower limit. Stiff vibrations are the harmonic ones above 1300 cm⁻¹, of the atoms around the reacting bonds alone. An atom's moment is that within its Voronoi cell. A slab's gap and edges are those of the whole thin slab at its k-points, surface states and underside included, so they aren't the material's own. Where a molecule has no bound empty level, its LUMO is a state of its box. The dipole is the whole cell's, and is positive where its positive end is on top. Bader's charges are from VASP's smooth valence density, in basins that critic2 found, and in tests lay up to 0.23 e from those of our DFT code (about 6% of Si's, and 10% of H's). ", "in_order": [{"state": "the surface before the step", "is": "a minimum", "lengths_Å": {"Ta112–Cl113": 2.26}, "stiff_vibrations_per_cm": [3506], "bonded_neighbours_Å": {"Ta112": "O98 1.90, O104 2.34, Cl113 2.26, Cl116 2.33, Cl115 2.35, Cl114 2.37", "Cl113": "Ta112 2.26"}, "bader_charges_e": {"Ta112": 2.68, "Cl113": -0.47}, "gap_eV": {"r²SCAN+rVV10": 3.35, "HSE06-D3(BJ)": 4.24}, "band_edges_from_the_vacuum_eV": {"r²SCAN+rVV10": {"highest_filled": -7.97, "lowest_empty": -4.62}, "HSE06-D3(BJ)": {"highest_filled": -8.59, "lowest_empty": -4.35}}, "dipole_e_Å": -0.39}, {"state": "the arriving gas", "is": "an atom of H", "bonded_neighbours_Å": {"H117": "none"}, "bader_charges_e": {"H117": 0.0}, "moments_muB": {"molecule": 1.0, "H117": 1.0}}, {"state": "the path's start", "is": "a minimum", "energy_eV": -0.06, "lengths_Å": {"H117–Cl113": 3.03, "Ta112–Cl113": 2.26}, "stiff_vibrations_per_cm": [3538], "bonded_neighbours_Å": {"Ta112": "O98 1.90, O104 2.34, Cl113 2.26, Cl116 2.33, Cl115 2.35, Cl114 2.37", "Cl113": "Ta112 2.26", "H117": "none"}, "bader_charges_e": {"Ta112": 2.68, "Cl113": -0.47, "H117": 0.01}, "moments_muB": {"cell": 1.0, "H117": 0.96}, "gap_eV": {"r²SCAN+rVV10": 3.01, "HSE06-D3(BJ)": 3.93}, "dipole_e_Å": -0.38}, {"state": "the saddle", "is": "a saddle", "energy_eV": 0.0, "lengths_Å": {"H117–Cl113": 2.02, "Ta112–Cl113": 2.28}, "angles_deg": {"Ta112–Cl113–H117": 105}, "imaginary_wavenumber_per_cm": 442, "stiff_vibrations_per_cm": [3542], "bonded_neighbours_Å": {"Ta112": "O98 1.90, O104 2.31, Cl113 2.28, Cl116 2.33, Cl115 2.36, Cl114 2.38", "Cl113": "Ta112 2.28", "H117": "none"}, "bader_charges_e": {"Ta112": 2.64, "Cl113": -0.45, "H117": 0.05}, "moments_muB": {"cell": 1.0, "H117": 0.76, "Ta112": 0.17}, "gap_eV": {"r²SCAN+rVV10": 2.02, "HSE06-D3(BJ)": 2.73}, "dipole_e_Å": -0.37}, {"state": "the path's end", "is": "a minimum", "energy_eV": -0.82, "lengths_Å": {"H117–Cl113": 1.31, "Ta112–Cl113": 2.56}, "stiff_vibrations_per_cm": [2610, 3366], "bonded_neighbours_Å": {"Ta112": "O98 1.92, O104 2.18, Cl116 2.33, Cl115 2.39, Cl114 2.48, Cl113 2.56", "Cl113": "H117 1.31, Ta112 2.56", "H117": "Cl113 1.31"}, "bader_charges_e": {"Ta112": 2.38, "Cl113": -0.32, "H117": 0.38}, "moments_muB": {"cell": 1.0, "Ta112": 0.78}, "gap_eV": {"r²SCAN+rVV10": 1.62, "HSE06-D3(BJ)": 2.62}, "dipole_e_Å": -0.22}, {"state": "the surface after the step", "is": "a minimum", "stiff_vibrations_per_cm": [3550], "bonded_neighbours_Å": {"Ta112": "O98 1.87, O104 2.27, Cl116 2.32, Cl114 2.32, Cl115 2.34"}, "bader_charges_e": {"Ta112": 2.32}, "moments_muB": {"cell": 1.0, "Ta112": 0.78}, "gap_eV": {"r²SCAN+rVV10": 1.16, "HSE06-D3(BJ)": 2.21}, "band_edges_from_the_vacuum_eV": {"r²SCAN+rVV10": {"highest_filled": -4.69, "lowest_empty": -3.53}, "HSE06-D3(BJ)": {"highest_filled": -5.36, "lowest_empty": -3.15}}, "dipole_e_Å": -0.62}, {"state": "the leaving gas", "is": "a molecule of HCl", "lengths_Å": {"H117–Cl113": 1.28}, "stiff_vibrations_per_cm": [2973], "bonded_neighbours_Å": {"Cl113": "H117 1.28", "H117": "Cl113 1.28"}, "bader_charges_e": {"Cl113": -0.29, "H117": 0.29}, "homo_lumo_gap_eV": {"r²SCAN+rVV10": 7.79, "HSE06-D3(BJ)": 8.3}}]}, "structures": {"about": "Positions in Å of the reacting groups and the atoms that hold them, with the vacuum along +z. The slab is periodic in its plane, so two bonded atoms may be printed a cell apart. The minima and saddles are r²SCAN+rVV10's.", "the path's start": "O98 1.74 11.26 13.83; O104 4.60 11.30 14.03; Ta112 2.75 11.23 15.45; Cl113 1.00 11.43 16.86; Cl114 2.59 8.86 15.31; Cl115 3.25 13.52 15.51; Cl116 4.44 10.83 17.00; H117 0.09 8.55 16.62", "the saddle": "O98 1.75 11.25 13.84; O104 4.61 11.31 14.02; Ta112 2.78 11.18 15.44; Cl113 1.03 11.26 16.89; Cl114 2.57 8.82 15.33; Cl115 3.20 13.50 15.57; Cl116 4.50 10.79 16.96; H117 0.54 9.32 17.22", "the path's end": "O98 1.73 11.21 13.84; O104 4.66 11.26 14.02; Ta112 2.92 11.17 15.33; Cl113 0.89 11.08 16.90; Cl114 2.50 8.73 15.38; Cl115 3.19 13.53 15.59; Cl116 4.37 10.79 17.13; H117 0.87 9.77 16.82"}, "run_times": ["search for the lowest product with the learned potential PET-MAD and D3(BJ), 2 runs (117 to 118 atoms): 374 to 433 s each on 16 vCPUs (AMD EPYC, Intel Xeon).", "first guesses at the step's saddles with the learned potential PET-MAD and D3(BJ) (118 atoms): 357 s on 16 vCPUs (Intel Xeon).", "relaxations with a learned potential, and not DFT (116 atoms): 32 s on one shared H100.", "checks of the proposed structures with the learned potential PET-MAD and D3(BJ) (118 atoms): 40 s on 8 vCPUs (AMD EPYC).", "r²SCAN+rVV10 relaxation in VASP, with the learned potential PET-MAD choosing the steps (112 atoms): 765 s on 16 vCPUs (AMD EPYC).", "r²SCAN+rVV10 single point in VASP, after a rough start in RPBE, 13 runs (112 to 117 atoms): 283 to 1,222 s each on 32 vCPUs (AMD EPYC, Intel Xeon).", "r²SCAN+rVV10 relaxation of a molecule in VASP, with the learned potential PET-MAD choosing the steps, 3 runs (1 to 6 atoms): 80 to 480 s each on 8 vCPUs (AMD EPYC).", "r²SCAN+rVV10 single point of a molecule in VASP, after a rough start in RPBE, 3 runs (1 to 6 atoms): 103 to 684 s each on 8 vCPUs (AMD EPYC, Intel Xeon).", "r²SCAN+rVV10 relaxation in VASP, with the learned potential PET-MAD choosing the steps, 9 runs (115 to 116 atoms): 316 to 3,884 s each on 32 vCPUs (AMD EPYC, Intel Xeon).", "r²SCAN+rVV10 search for saddles and their ends in VASP, with the learned potential PET-MAD choosing the steps (117 atoms): 12,063 s on 32 vCPUs (Intel Xeon).", "rev-vdW-DF2 single point of a molecule in VASP, after a rough start in RPBE, 2 runs (1 to 2 atoms): 37 to 63 s each on 8 vCPUs (AMD EPYC, Intel Xeon).", "RPBE single point of a molecule in VASP, after a rough start in RPBE, 2 runs (1 to 2 atoms): 21 to 33 s each on 8 vCPUs (AMD EPYC, Intel Xeon).", "HSE06-D3(BJ) single point of a molecule in VASP, after a rough start in RPBE, 2 runs (1 to 2 atoms): 28 to 40 s each on 8 vCPUs (AMD EPYC, Intel Xeon).", "rev-vdW-DF2 single point in VASP, after a rough start in RPBE, 5 runs (115 to 117 atoms): 260 to 632 s each on 16 vCPUs (AMD EPYC, Intel Xeon).", "RPBE single point in VASP, after a rough start in RPBE, 5 runs (115 to 117 atoms): 356 to 573 s each on 16 vCPUs (AMD EPYC, Intel Xeon).", "HSE06-D3(BJ) single point in VASP, after a rough start in RPBE, 5 runs (115 to 117 atoms): 821 to 1,533 s each on 32 vCPUs (AMD EPYC, Intel Xeon).", "r²SCAN+rVV10 force constants by finite differences in VASP, 5 runs (115 to 117 atoms): 4,049 to 11,675 s each on 32 vCPUs (AMD EPYC).", "r²SCAN+rVV10 force constants by finite differences in VASP, 2 runs (1 to 2 atoms): 197 to 332 s each on 8 vCPUs (AMD EPYC, Intel Xeon)."]}